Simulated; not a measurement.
{"formula": "LiCdPO4", "space_group": "Pnma", "property": "refractive index and optical absorption", "method": {"name": "r²SCAN by independent particles, moved to HSE06's gap, without excitons, local fields, phonons or spin–orbit coupling", "program": "dft", "known_error": "In our tests on 54 crystals with direct gaps over 1.2 eV, it missed the refractive index measured below the gap by 3% on average, while Abbe numbers were about a quarter too high, and absorption near the edge was often only half the measured."}, "notes": ["The remaining notes are on the crystal's structure and ground state.", "The gap in r²SCAN is typically 20 to 30% too narrow, by our tests."], "values": {"refractive_index_at_long_wavelengths": 1.68, "electronic_permittivity": 2.82, "refractive_index_at_589_nm": 1.69, "refractive_index_at_589_nm_by_polarisation": {"along a": 1.7, "along b": 1.69, "along c": 1.69}, "birefringence_at_long_wavelengths": 0.01, "birefringence_at_589_nm": 0.012, "abbe_number": 65, "onset_of_direct_absorption_at_1_per_μm_eV": 6.2, "onset_above_band_gap_eV": 0.98, "onset_of_direct_absorption_at_10_per_μm_eV": 6.99, "direct_absorption_at_589_nm_per_μm": 0, "efficiency_of_an_ideal_solar_cell_0.5_μm_thick_by_direct_absorption_percent": 0.0}, "structure": {"cell": {"a": 10.726, "b": 6.302, "c": 4.784}, "sites": [["Li", "4a", 0, 0, 0], ["Cd", "4c", 0.2174, 0.25, 0.4538], ["P", "4c", 0.413, 0.25, 0.8957], ["O", "4c", 0.0459, 0.25, 0.7285], ["O", "4c", 0.4099, 0.25, 0.2142], ["O", "8d", 0.1542, 0.5543, 0.2646]], "relaxed_in": "r²SCAN", "starting_structure": "a calculated one from the Materials Project"}, "ground_state": {"method": "r²SCAN", "program": "dft", "energy_above_hull_meV_per_atom": 0, "magnetic_order": "none"}, "notes_on_the_results": {"notes": ["Every transition is moved up by 1.17 eV, which makes the least direct gap 5.24 eV, as in HSE06. The band gap in HSE06 is 5.22 eV, and without phonons nothing is absorbed between the two.", "The transition across r²SCAN's least direct gap, at Γ, is forbidden or nearly so: its Kane energy 2|p|²/m is under 0.01 eV. The first transition at that point whose mean Kane energy is 1 eV or more lies 1.58 eV higher.", "Direct absorption that is under 1 per μm, but can still matter in a thick piece, begins at the least direct gap of 5.24 eV.", "Some polarisation reaches 1 per μm at 5.96 eV, and at 6.53 eV all of them do, a spread of 0.57 eV. By axis, it is first reached at 6.18 eV along a, 5.96 eV along b and 6.53 eV along c.", "Up to 12 eV, the mean ε₂, smoothed by 0.1 eV, has peaks of 1.8 at 7.9 eV and 2.8 at 10.8 eV.", "The onsets share the error of HSE06's gap. In our tests on crystals other than halides to which it gave 4 to 6 eV, HSE06 missed 14 measured band gaps by 0.4 eV on average, nearly always too narrow, and 28 edges of absorption by as much, either way."]}, "run_times": {"this_property": ["HSE06 single point with band energies (28 atoms, 16 k-points, bands at 4 k-points): 22 s on 16 vCPUs (AMD EPYC).", "r²SCAN single point with independent-particle optics (28 atoms, 60 k-points, 30-point k-mesh for the optics, 179 bands, k·p interpolation between the k-points): 84 s on 4 vCPUs (AMD EPYC).", "r²SCAN single point with independent-particle optics (28 atoms, 60 k-points, 1 k-point for the optics, 45 empty bands): 26 s on 4 vCPUs (AMD EPYC).", "Together these used 13 vCPU-minutes."]}}